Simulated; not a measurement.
{"formula": "Na2Ni(NH3)2(NH2)4", "space_group": "I4/m", "property": "effective masses", "method": {"name": "r²SCAN+rVV10 without spin–orbit coupling or phonons, as the bare bands' conductivity masses, averaged over each edge's carriers at 300 K", "program": "The DFT code and BoltzTraP2 26.3.1"}, "notes": ["A carrier's mass is the harmonic mean over directions.", "The distance to the next band is the least at one k-point, among the states within 0.1 eV of the edge.", "A density-of-states mass gives the effective density of states at 300 K, and can lie under the conductivity mass where a band isn't parabolic.", "Values are capped at 50 mₑ. A heavier mass is only rough, and the interpolation's noise can make it far too light."], "caution": "Some of these results are doubtful; see the notes after them.", "structure": {"cell": {"a": 8.73, "c": 10.426}, "sites": [["Na", "8h", 0.1273, 0.2156, 0], ["Ni", "4e", 0, 0, 0.1939], ["N", "8h", 0.2256, 0.4756, 0], ["N", "16i", 0.055, 0.7891, 0.1814], ["H", "8h", 0.147, 0.5618, 0], ["H", "16i", -0.0257, 0.716, 0.2173], ["H", "16i", -0.0066, 0.207, 0.4215], ["H", "16i", 0.146, 0.7693, 0.2401]], "relaxed_in": "r²SCAN+rVV10", "starting_structure": "a calculated one from the Materials Project"}, "values": {"electron_mass_mₑ": 0.55, "electron_masses_by_direction_mₑ": {"in the ab plane": 0.53, "along c": 0.58}, "electron_density_of_states_mass_mₑ": 0.54, "effective_density_of_conduction_states_at_300_K_per_cm3": 9.9e+18, "conduction_bottom_at": "Γ", "distance_to_the_next_conduction_band_eV": 0.28, "hole_mass_mₑ": "over 50", "hole_masses_by_direction_mₑ": {"in the ab plane": "over 50", "along c": "over 50"}, "hole_density_of_states_mass_mₑ": 34, "effective_density_of_valence_states_at_300_K_per_cm3": 5e+21, "valence_top_at": "Γ", "distance_to_the_next_valence_band_eV": 0.0}, "ground_state": {"method": "r²SCAN+rVV10", "program": "dft", "energy_above_hull_meV_per_atom": 0, "magnetic_order": "none"}, "notes_on_the_results": {"notes": ["Holes, whose edge lies at Γ: 210 mₑ in the ab plane and 72 along c, with a harmonic mean of 130. Their density-of-states mass, with all bands and valleys, is 34.2 mₑ. Two bands meet at the edge, to within 5 meV.", "The gap of these bands, 1.94 eV, is well under HSE06's with spin–orbit coupling, 3.56, so their edges may be other states than the real ones, or have other shapes.", "The remaining notes are on the crystal's structure and ground state.", "In our tests on crystals of molecules, so narrow a gap in r²SCAN+rVV10 was typically 40 to 50% narrower than HSE06's."], "on_the_method": {"known_error": "We have no test on crystals of molecules or on bands as narrow as its holes', whose masses depend strongly on the functional, and whose real carriers often hop as small polarons."}}, "run_times": {"this_property": ["r²SCAN+rVV10 single point with band energies, 5 runs (46 atoms, 3×3×3 k-mesh): from 9 s (bands at 21 k-points) to 28 s (bands at 320 k-points) on 16 vCPUs (AMD EPYC), summing to 81 s.", "BoltzTraP2, band interpolation and Boltzmann transport (46 atoms, 7 bands, 140 irreducible k-points): 6 s on 4 vCPUs (AMD EPYC).", "Together these used 22 vCPU-minutes."]}}